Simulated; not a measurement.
{"formula": "NbSe3", "space_group": "P2_1/m", "property": "relaxed structure and ground state", "method": {"name": "r²SCAN+rVV10", "program": "dft", "in_general": "The crystal is relaxed with density functional theory in a plane-wave PAW code, using r²SCAN+rVV10, with spin. That is r²SCAN, a meta-GGA functional, with the nonlocal rVV10 term for dispersion forces. DFT starts from a learned potential's guess (PET-MAD or PET-OMat) where that lies near the starting structure, and from the starting structure too where the guess goes far. A few collinear magnetic orders are tried wherever a moment survives, and the relaxation keeps the starting symmetry unless such an order lowers it. All this is at 0 K, for perfectly ordered crystals, without zero-point energy, spin–orbit coupling or a Hubbard U."}, "structure": {"cell": {"a": 10.087, "b": 3.495, "c": 15.586, "beta": 108.17}, "sites": [["Nb", "2e", 0.0351, 0.25, 0.3825], ["Nb", "2e", 0.3338, 0.25, 0.0389], ["Nb", "2e", 0.3886, 0.25, 0.7066], ["Se", "2e", 0.1235, 0.25, 0.5671], ["Se", "2e", 0.406, 0.25, 0.2241], ["Se", "2e", 0.4619, 0.25, 0.906], ["Se", "2e", 0.5807, 0.25, 0.4124], ["Se", "2e", 0.7551, 0.25, 0.586], ["Se", "2e", 0.7784, 0.25, 0.2518], ["Se", "2e", 0.8281, 0.25, 0.0754], ["Se", "2e", 0.8394, 0.25, 0.9254], ["Se", "2e", 0.934, 0.25, 0.7368]], "relaxed_in": "r²SCAN+rVV10", "starting_structure": "a measured one from the Crystallography Open Database", "before_relaxation": {"space_group": "P2_1/m", "cell": {"a": 10.009, "b": 3.48, "c": 15.497, "beta": 108.04}, "sites": [["Nb", "2e", 0.0347, 0.25, 0.3815], ["Nb", "2e", 0.3329, 0.25, 0.0387], ["Nb", "2e", 0.3897, 0.25, 0.7059], ["Se", "2e", 0.1244, 0.25, 0.5665], ["Se", "2e", 0.4029, 0.25, 0.2241], ["Se", "2e", 0.4613, 0.25, 0.9054], ["Se", "2e", 0.5775, 0.25, 0.4131], ["Se", "2e", 0.7533, 0.25, 0.5877], ["Se", "2e", 0.7785, 0.25, 0.2512], ["Se", "2e", 0.8312, 0.25, 0.0755], ["Se", "2e", 0.842, 0.25, 0.9246], ["Se", "2e", 0.9355, 0.25, 0.739]]}}, "values": {"volume_Å3_per_atom": 21.75, "density_g_per_cm3": 6.3, "formation_energy_eV_per_atom": -0.801, "cohesive_energy_eV_per_atom": 4.52, "band_gap_eV": 0.0, "magnetic_order": "none"}, "measured": ["Measured at 145 K: a = 10.009 Å, b = 3.480 Å, c = 15.497 Å and β = 108.04° (Hodeau et al., Journal of Physics C Solid State Physics, 1978; COD 1009037). The relaxed volume is 1.7% larger. In the measured cell, the relaxed fractional coordinates put every atom within 0.04 Å of its measured place."], "notes_on_the_results": {"notes": ["Relaxed NbSe₃: space group P2_1/m, 24 atoms in the primitive cell, 21.75 Å³ per atom, 6.30 g/cm³", "Neighbours: Nb1 and Nb2 have 8 Se at 2.63 to 2.76 Å. Nb3 has 8 Se at 2.63 to 2.96 Å. Se1 and Se3 have 4 Nb at 2.63 to 2.96 Å. Se2 and Se6 have 3 Nb at 2.64 to 2.75 Å and 1 Se at 2.91 to 2.94 Å. Se4 and Se5 have 2 Nb at 2.63 to 2.67 Å and 2 Se at 2.48 to 2.91 Å. Se7 has 2 Se at 2.38 and 2.94 Å and 2 Nb at 2.66 Å. Se8 and Se9 have 1 Se at 2.38 to 2.48 Å and 2 Nb at 2.64 to 2.65 Å. The shortest Nb–Nb distance is 3.49 Å.", "The strongest bonds, judged by their lengths, form layers, and the shortest contact between those is Se–Se at 3.36 Å.", "DFT ends in this structure both from the starting structure and from a learned potential's guess.", "Formation energy: −0.801 eV per atom, from bcc Nb (space group Im-3m) and trigonal Se (space group P3_121).", "Magnetism: no moments. No lower state came from starting with parallel spins.", "Band gap (r²SCAN+rVV10): none, so it is a metal. The density of states at the Fermi level, averaged over about 0.1 eV, is 0.17 per eV per atom."]}, "run_times": {"this_calculation": ["The learned potential PET-MAD, first guess at the structure, which DFT may not use (24 atoms): 16 s on 4 vCPUs (AMD EPYC).", "r²SCAN+rVV10 single point, 5 runs (24 atoms): from 8 s (60 k-points, light settings) to 16 s (60 k-points, spin-polarised, light settings) on 16 vCPUs (AMD EPYC), summing to 70 s.", "r²SCAN+rVV10 relaxation, 3 runs (24 atoms): from 50 s (72 k-points, 10 steps) to 5.0 min (168 k-points, 7 steps) on 16 vCPUs, summing to 6.7 min.", "r²SCAN+rVV10 single point with band energies (24 atoms, 84 k-points, bands at 168 k-points): 73 s on 16 vCPUs (AMD EPYC).", "Together these used 2.4 vCPU-hours."]}}